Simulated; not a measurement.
{"material": "amorphous SiO₂/largely crystalline HfO₂ with an oxide layer of Ac", "family": "dipole layers between amorphous silica and largely crystalline hafnia", "design": {"dopant": "Ac", "codopant": null, "share": 50}, "added_cations_1e14_per_cm2": {"Ac": 7.26}, "method": "Learned potentials made this structure. NEP89 quenched the two films, and PET-MAD relaxed them, and then, with every mass set to 25 u, melted the middle of the stack at 5000 K, held it at 3200 K for 4.5 ps, cooled it to 1400 K in 9 ps and then to 100 K, and relaxed it. r²SCAN at 500 eV (PAW, Γ point, dipole correction) then relaxed it for up to 12 steps, towards 0.12 eV/Å. Atoms tagged 0 stayed where the potentials put them, and those tagged 2 moved as one body. The undoped stacks' and crystalline oxides' values were calculated beforehand in the DFT code, with the same PAW files. A threshold shift is the vacuum step of a blank, which is the same stack with a layer of HfO₂, less this stack's.", "check_against_measurements": "This method missed its check: for six elements, differences between mean shifts were 0.32 V off, where 0.25 was allowed and predicting no change gives 0.44. That supports a large change's direction, and not its size. The other quantities are unchecked. No measured shift was compared for Ac.", "limits": "There is no silicon channel, gate metal or fixed charge, and the layer was put at the interface by hand. The potentials have no explicit long-range electrostatics. PET-MAD's energies favour large dipoles more than r²SCAN's do, so it probably exaggerates differences between layers. The slab's free faces can set its gap. The melt's height is fixed by an assumed volume for each oxide, which the added thickness mostly repeats.", "note": "This is one small glass. Its step scatters from glass to glass by 0.6 to 1.2 V, depending on the layer, so only the mean of many is a prediction. A state's shares are as the DFT code divides it among the atoms, and another division would give other shares.", "zero_of_the_shifts": "The blank only adds HfO₂ to HfO₂, which should shift nothing, yet its vacuum step lies 0.26 ± 0.05 V from that of the stack with no layer, for an unknown cause. So the zero of these shifts is unsure by about that much, and those from the blank were mostly more negative than the measured ones.", "threshold_shift_of_all_cells_V": {"mean": -0.705, "standard_error": 0.076, "cells": 128, "mean_from_the_stack_with_no_layer": -0.44}, "r2SCAN": {"vacuum_step_hafnia_less_silica_eV": -0.946, "slab_gap_eV": 3.579, "highest_filled_state_shares": {"O": 0.95, "Si": 0.0, "Hf": 0.04, "Ac": 0.01}, "lowest_empty_state_shares": {"O": 0.6, "Si": 0.02, "Hf": 0.17, "Ac": 0.21}, "threshold_shift_V": -0.004, "largest_force_left_eV_per_angstrom": 0.518, "dopants": {"Ac": {"effective_coordination_number": 5.13, "oxygen_bond_angstrom": 2.504, "share_of_its_oxygens_on_Si": 0.3, "share_of_its_oxygens_on_Hf": 0.73}}, "Si_O_Si_bridges": 43, "oxygens_on_one_Si": 10, "O_O_bonds": 0}, "structure_from_the_learned_potentials": {"cell_angstrom": [10.5, 10.5, 30.0], "elements": "O O O O Si O O Si O O O Si O O Si O O Si O O O O O O O O O O Si O Si O Si O O Si O Si O O O O Si O Si O O Si O O Si Si Si O O Si O O O O O Si Si O Si Si O Si Si Si O O O O O O O O O O Hf Hf Hf Hf Hf O Hf O O Hf Hf O O O O O O O O Hf O O O Hf Hf O Hf O O Hf Hf O Hf O O Hf O O O O O O Hf O O Hf Hf Hf O O Hf Hf Hf O Hf O O O O O O O O O Ac Ac Ac Ac O O Ac O O O O Ac O O O O Ac O Ac O", "tags": "01000010101100001000110010110110011101110110101010101000111111100011011021212121222121112212122222112212122111122221211112211211211122221111122111111111111111111111", "positions_angstrom": [[1.927, 1.31, 7.73], [9.394, 10.302, 12.187], [3.949, 4.829, 5.959], [0.362, 1.265, 5.609], [1.901, 1.433, 6.097], [4.692, 8.739, 5.475], [8.945, 5.243, 11.666], [2.369, 4.428, 6.089], [9.311, 2.548, 12.102], [0.579, 6.617, 7.533], [3.541, 5.613, 10.271], [7.029, 7.954, 13.212], [9.398, 4.539, 7.31], [5.057, 4.369, 8.16], [8.849, 8.543, 6.155], [2.846, 0.21, 5.583], [1.311, 9.214, 11.908], [0.757, 1.27, 8.847], [10.086, 7.746, 5.434], [2.122, 8.178, 5.954], [7.165, 1.037, 11.129], [0.476, 6.337, 12.499], [7.41, 8.107, 5.522], [7.438, 3.297, 8.535], [5.311, 2.625, 10.135], [5.612, 6.641, 6.769], [4.881, 7.927, 9.632], [2.337, 7.987, 9.876], [5.364, 5.053, 6.729], [0.977, 3.988, 11.834], [4.593, 1.472, 13.659], [6.166, 9.104, 7.593], [8.04, 3.655, 7.058], [1.062, 1.3, 12.376], [0.149, 5.247, 9.682], [8.825, 8.149, 9.314], [9.86, 1.13, 8.042], [0.442, 10.337, 12.729], [4.705, 0.958, 12.072], [0.574, 2.373, 9.976], [2.357, 2.89, 5.536], [8.108, 9.445, 9.963], [7.599, 5.892, 10.979], [6.804, 4.389, 6.248], [0.31, 2.51, 11.583], [1.598, 4.3, 7.545], [3.798, 7.377, 12.056], [5.981, 8.136, 6.285], [7.006, 9.322, 12.373], [1.528, 5.65, 5.334], [5.575, 1.121, 10.731], [9.491, 1.085, 6.455], [6.074, 3.774, 9.274], [8.904, 10.156, 6.003], [3.611, 9.394, 7.781], [0.962, 7.053, 6.016], [5.759, 7.949, 14.21], [10.262, 8.082, 10.042], [8.01, 6.806, 9.733], [1.026, 10.351, 9.608], [6.494, 4.798, 10.504], [7.981, 10.165, 11.398], [3.646, 7.194, 10.439], [8.875, 8.168, 7.729], [4.966, 9.235, 8.672], [0.256, 5.11, 8.048], [6.836, 6.692, 12.16], [0.112, 5.296, 11.311], [3.306, 9.262, 6.182], [1.124, 8.91, 10.297], [5.185, 0.044, 9.607], [8.444, 2.309, 6.235], [2.605, 6.639, 24.604], [2.321, 9.956, 17.394], [2.601, 1.39, 24.606], [4.963, 3.443, 19.984], [6.103, 9.079, 24.662], [9.702, 5.359, 20.969], [4.35, 1.429, 22.652], [6.426, 7.722, 16.712], [9.604, 5.268, 23.132], [4.353, 2.682, 24.236], [0.854, 7.931, 24.234], [6.034, 6.093, 15.39], [7.852, 7.932, 24.234], [2.538, 7.831, 20.308], [0.881, 6.468, 20.308], [9.557, 0.074, 20.934], [7.852, 1.432, 22.651], [0.853, 2.681, 24.235], [2.483, 1.392, 18.088], [2.604, 9.08, 24.666], [8.313, 2.153, 19.826], [0.855, 4.153, 22.846], [0.849, 1.43, 22.65], [2.604, 3.831, 24.664], [9.602, 6.636, 24.604], [7.85, 6.681, 22.649], [5.838, 7.087, 20.674], [0.229, 9.612, 19.556], [6.101, 6.638, 24.604], [9.603, 3.827, 24.657], [8.269, 0.212, 15.34], [2.606, 0.018, 23.137], [9.537, 5.875, 14.049], [6.103, 1.389, 24.606], [6.103, 5.268, 23.133], [2.823, 7.398, 16.146], [5.948, 5.186, 17.122], [5.914, 6.899, 18.494], [4.316, 1.451, 20.526], [7.853, 9.405, 22.846], [6.103, 0.018, 23.136], [9.604, 9.076, 24.657], [6.104, 3.83, 24.661], [8.079, 7.042, 20.581], [4.351, 6.679, 22.647], [4.628, 8.643, 18.82], [7.427, 8.534, 19.407], [2.443, 5.208, 21.022], [9.302, 9.893, 18.307], [4.353, 4.152, 22.847], [4.353, 7.93, 24.234], [9.91, 7.937, 20.564], [7.594, 5.108, 14.562], [7.854, 2.682, 24.235], [2.8, 8.087, 17.998], [7.742, 0.111, 19.648], [4.353, 9.403, 22.847], [6.919, 0.875, 18.024], [3.142, 4.415, 19.319], [4.324, 8.469, 20.83], [9.605, 0.018, 23.134], [0.857, 9.404, 22.848], [2.604, 5.267, 23.134], [7.853, 4.154, 22.845], [7.509, 5.738, 19.201], [1.273, 5.171, 18.747], [2.737, 3.281, 17.413], [5.935, 0.064, 20.903], [3.952, 6.126, 18.492], [9.604, 1.386, 24.607], [0.852, 6.679, 22.65], [0.755, 1.032, 19.001], [9.82, 9.028, 16.042], [8.415, 2.422, 14.217], [6.811, 3.396, 18.571], [1.89, 5.089, 15.988], [6.072, 1.835, 14.278], [0.082, 6.763, 15.423], [10.468, 2.644, 20.604], [4.275, 5.565, 14.576], [4.131, 0.14, 14.508], [0.691, 9.934, 14.253], [8.401, 7.736, 14.051], [6.104, 10.214, 16.169], [4.328, 1.028, 18.584], [10.291, 4.158, 14.727], [0.84, 7.885, 18.464], [3.044, 10.392, 20.973], [4.121, 4.681, 12.329], [2.557, 2.492, 19.984], [3.111, 8.512, 13.966], [3.63, 2.754, 13.633]]}, "structure_after_r2SCAN": {"cell_angstrom": [10.5, 10.5, 30.0], "elements": "O O O O Si O O Si O O O Si O O Si O O Si O O O O O O O O O O Si O Si O Si O O Si O Si O O O O Si O Si O O Si O O Si Si Si O O Si O O O O O Si Si O Si Si O Si Si Si O O O O O O O O O O Hf Hf Hf Hf Hf O Hf O O Hf Hf O O O O O O O O Hf O O O Hf Hf O Hf O O Hf Hf O Hf O O Hf O O O O O O Hf O O Hf Hf Hf O O Hf Hf Hf O Hf O O O O O O O O O Ac Ac Ac Ac O O Ac O O O O Ac O O O O Ac O Ac O", "tags": "01000010101100001000110010110110011101110110101010101000111111100011011021212121222121112212122222112212122111122221211112211211211122221111122111111111111111111111", "positions_angstrom": [[1.927, 1.31, 7.73], [9.266, 10.373, 12.152], [3.949, 4.829, 5.959], [0.362, 1.265, 5.609], [1.901, 1.433, 6.097], [4.692, 8.739, 5.475], [8.84, 5.336, 11.63], [2.369, 4.428, 6.089], [9.226, 2.631, 11.825], [0.579, 6.617, 7.533], [3.437, 5.63, 10.072], [6.856, 8.025, 13.006], [9.398, 4.539, 7.31], [5.057, 4.369, 8.16], [8.849, 8.543, 6.155], [2.846, 0.21, 5.583], [1.196, 9.286, 11.869], [0.757, 1.27, 8.847], [10.086, 7.746, 5.434], [2.122, 8.178, 5.954], [7.058, 1.114, 11.144], [0.39, 6.388, 12.446], [7.41, 8.107, 5.522], [7.438, 3.297, 8.535], [5.237, 2.622, 10.105], [5.612, 6.641, 6.769], [4.832, 7.923, 9.593], [2.252, 8.032, 9.796], [5.364, 5.053, 6.729], [0.921, 4.041, 11.79], [4.416, 1.633, 13.612], [6.166, 9.104, 7.593], [8.04, 3.655, 7.058], [0.919, 1.356, 12.399], [0.065, 5.259, 9.657], [8.765, 8.227, 9.31], [9.86, 1.13, 8.042], [0.301, 10.382, 12.721], [4.562, 0.939, 12.057], [0.707, 2.399, 9.946], [2.357, 2.89, 5.536], [8.162, 9.649, 9.793], [7.479, 5.943, 10.951], [6.804, 4.389, 6.248], [0.265, 2.563, 11.516], [1.598, 4.3, 7.545], [3.663, 7.347, 11.932], [5.981, 8.136, 6.285], [6.898, 9.266, 12.014], [1.528, 5.65, 5.334], [5.469, 1.133, 10.745], [9.491, 1.085, 6.455], [6.057, 3.744, 9.264], [8.904, 10.156, 6.003], [3.611, 9.394, 7.781], [0.962, 7.053, 6.016], [5.608, 8.133, 14.011], [10.176, 8.075, 10.069], [7.853, 6.961, 9.768], [0.95, 10.335, 9.561], [6.458, 4.788, 10.455], [7.922, 10.254, 11.268], [3.544, 7.192, 10.323], [8.875, 8.168, 7.729], [4.966, 9.235, 8.672], [0.256, 5.11, 8.048], [6.59, 6.65, 12.105], [0.021, 5.328, 11.29], [3.306, 9.262, 6.182], [1.038, 8.919, 10.28], [5.152, 0.046, 9.603], [8.444, 2.309, 6.235], [2.97, 7.191, 24.199], [2.309, 10.326, 17.71], [2.966, 1.942, 24.202], [5.368, 3.898, 19.497], [6.468, 9.632, 24.257], [10.0, 5.909, 20.602], [4.715, 1.982, 22.247], [6.691, 8.051, 16.386], [9.968, 5.82, 22.727], [4.718, 3.235, 23.831], [1.219, 8.484, 23.829], [5.984, 6.318, 15.18], [8.217, 8.484, 23.829], [2.784, 8.391, 19.997], [1.166, 6.944, 19.955], [9.975, 0.618, 20.538], [8.217, 1.984, 22.246], [1.218, 3.234, 23.83], [2.717, 1.906, 17.863], [2.969, 9.632, 24.261], [8.63, 2.726, 19.485], [1.22, 4.706, 22.441], [1.214, 1.983, 22.245], [2.968, 4.383, 24.259], [9.967, 7.188, 24.199], [8.215, 7.234, 22.244], [6.198, 7.719, 20.311], [0.679, 10.136, 19.114], [6.466, 7.191, 24.199], [9.968, 4.38, 24.252], [8.073, 0.314, 15.081], [2.97, 0.57, 22.732], [9.404, 5.908, 13.973], [6.468, 1.942, 24.202], [6.468, 5.82, 22.728], [2.849, 7.761, 15.885], [5.936, 5.621, 16.997], [6.16, 7.362, 18.195], [4.801, 1.969, 20.08], [8.218, 9.957, 22.441], [6.468, 0.571, 22.731], [9.969, 9.628, 24.252], [6.469, 4.382, 24.256], [8.412, 7.647, 20.157], [4.716, 7.232, 22.242], [4.886, 9.12, 18.384], [7.764, 9.094, 18.917], [2.811, 5.718, 20.646], [9.705, 10.424, 17.947], [4.718, 4.705, 22.442], [4.718, 8.482, 23.829], [10.236, 8.509, 20.202], [7.487, 5.152, 14.547], [8.218, 3.235, 23.83], [2.965, 8.397, 17.738], [8.203, 0.692, 19.26], [4.718, 9.955, 22.442], [7.276, 1.432, 17.665], [3.506, 4.855, 18.967], [4.59, 9.051, 20.424], [9.97, 0.57, 22.729], [1.222, 9.956, 22.443], [2.968, 5.82, 22.729], [8.218, 4.707, 22.44], [7.847, 6.307, 18.791], [1.512, 5.423, 18.498], [3.051, 3.731, 17.121], [6.344, 0.6, 20.512], [4.116, 6.677, 18.284], [9.968, 1.938, 24.202], [1.217, 7.231, 22.245], [0.923, 1.732, 18.612], [9.402, 9.037, 15.946], [8.279, 2.437, 14.008], [7.301, 3.892, 17.986], [1.848, 5.358, 15.789], [5.892, 2.078, 14.141], [-0.114, 6.831, 15.35], [10.805, 3.27, 20.244], [4.243, 5.689, 14.471], [3.952, 0.397, 14.588], [0.515, 9.936, 14.226], [8.224, 7.739, 13.811], [5.968, 10.574, 16.2], [4.625, 1.427, 18.165], [10.145, 4.206, 14.617], [1.025, 8.084, 18.175], [3.457, 10.91, 20.568], [4.06, 4.774, 12.204], [2.953, 2.924, 19.668], [3.048, 8.767, 13.739], [3.414, 2.864, 13.456]]}, "run_times": ["melt and quench of 2 cells with the learned potential PET-MAD, 64 runs (164 atoms): 2,915 to 5,634 s each on 4 vCPUs (AMD EPYC, Intel Xeon).", "r²SCAN relaxation, 128 runs (164 atoms): 361 to 2,056 s each on 16 vCPUs (AMD EPYC, Intel Xeon).", "HSE06 single point, 4 runs (164 atoms): 862 to 1,192 s each on 16 vCPUs (AMD EPYC)."]}